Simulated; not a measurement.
{"formula": "RhSb", "space_group": "Pnma", "property": "relaxed structure and formation energy", "method": {"name": "r²SCAN", "program": "dft", "known_error": "On compounds other than oxides and halides in our tests, it missed measured formation enthalpies by 0.06 eV per atom and volumes by 1.6% on average."}, "notes": ["A learned potential took the relaxation's first steps, and DFT finished it. No distortion of lower symmetry was looked for, except any that an order of spins or orbitals brings, so the crystal may be unstable against one.", "The values with spin–orbit coupling rest on a further run, with no atom moved. All the others leave it out.", "The hull is built from a list of measured and predicted phases of these elements, in the same method. Most of those were relaxed by a learned potential and then loosely by DFT, which in a few left the potential's cell as it was.", "In our tests the cohesive energies of 22 transition metals missed by 0.4 eV per atom on average, and a compound carries its elements' errors in proportion.", "The states at the Fermi level are averaged over about 0.1 eV.", "The formation energy is relative to fcc Rh and rhombohedral Sb."], "structure": {"cell": {"a": 6.005, "b": 3.876, "c": 6.403}, "sites": [["Rh", "4c", 0.0051, 0.25, 0.1961], ["Sb", "4c", 0.1978, 0.25, 0.5901]], "relaxed_in": "r²SCAN", "before_relaxation": {"source": "a measured one from the Crystallography Open Database", "space_group": "Pnma", "cell": {"a": 5.972, "b": 3.862, "c": 6.324}, "sites": [["Rh", "4c", 0.0053, 0.25, 0.1942], ["Sb", "4c", 0.1949, 0.25, 0.5915]]}}, "values": {"formation_energy_eV_per_atom": -0.524, "energy_above_hull_meV_per_atom": 0, "cohesive_energy_eV_per_atom": 4.52, "band_gap_eV": 0.0, "states_at_fermi_level_per_eV_per_atom": 0.37, "unenhanced_sommerfeld_coefficient_mJ_per_K2_per_mol_of_atoms": 0.87, "density_g_per_cm3": 10.01, "volume_Å3_per_atom": 18.63, "magnetic_order": "none", "formation_energy_with_spin_orbit_eV_per_atom": -0.515, "band_gap_with_spin_orbit_eV": 0.0, "states_at_fermi_level_with_spin_orbit_per_eV_per_atom": 0.37, "dimensions_of_bonding": 3, "is_polar": false, "nearest_neighbours_Å": {"Rh–Sb": 2.6}, "neighbours": {"Rh": "6 Sb at 2.60 to 2.78 Å and 4 Rh (2 at 3.08 and 2 at 3.17 Å)", "Sb": "6 Rh at 2.60 to 2.78 Å"}, "shortest_distances_of_other_pairs_Å": {"Sb–Sb": 3.28}, "lowest_mixture_of_other_formulas": [{"formula": "Rh4Sb3", "space_group": "Pnma", "share_of_atoms": 0.7, "formation_energy_eV_per_atom": -0.434, "structure_is_by_analogy": true}, {"formula": "RhSb2", "space_group": "P2_1/c", "share_of_atoms": 0.3, "formation_energy_eV_per_atom": -0.505, "structure_is_from": "the Materials Project"}], "energy_above_that_mixture_meV_per_atom": -69}, "measured": ["Measured at an unlisted temperature: a = 5.972 Å, b = 3.862 Å and c = 6.324 Å (Acta Chemica Scandinavica A 31, 249, 1977; COD 9009911). The relaxed volume is 2.2% larger. In the measured cell, the relaxed fractional coordinates put every atom within 0.02 Å of its measured place.", "Measured: density 10.27 g/cm³ (X-ray density).", "Measured: density 10.27 g/cm³ (X-ray).", "Measured: volume 18.26 Å³/atom (diffraction).", "Measured: volume 18.23 Å³/atom (diffraction)."], "notes_on_the_results": {"notes": ["Another structure of this formula, one built by analogy with a form of RhBi, in space group P6_3/mmc, lies 9 meV per atom above the crystal.", "The relaxed crystal is itself among the listed phases, one from the Materials Project, and the Materials Project or the COD lists a sample in its space group.", "No lower state came from starting with parallel spins."]}, "run_times": {"relaxation_and_ground_state": ["r²SCAN single point, 5 runs (8 atoms): from 12 s (224 k-points, light settings) to 84 s (224 k-points, spin-polarised, light settings) on 4 vCPUs (Intel Xeon), summing to 3.1 min.", "r²SCAN relaxation (8 atoms, 240 k-points, 7 steps): 19 s on 16 vCPUs (AMD EPYC).", "r²SCAN single point with band energies (8 atoms, 320 k-points, bands at 256 k-points): 11 s on 16 vCPUs (AMD EPYC).", "r²SCAN single point with density of states (8 atoms, 128 k-points, 1,024-point k-mesh for the density of states): 17 s on 4 vCPUs (Intel Xeon 6975P-C).", "r²SCAN+SOC single point with density of states (8 atoms, 128 k-points, 1,024-point k-mesh for the density of states): 1.8 min on 16 vCPUs (Intel Xeon).", "Together these used 51 vCPU-minutes."]}}